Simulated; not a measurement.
{"formula": "La4N", "space_group": "Pm-3m", "property": "relaxed structure and formation energy", "method": {"name": "r²SCAN+rVV10", "program": "dft"}, "notes": ["A learned potential took the relaxation's first steps, and DFT finished it. No distortion of lower symmetry was looked for, except any that an order of spins or orbitals brings, so the crystal may be unstable against one.", "The hull is built from a list of measured and predicted phases of these elements, in the same method. Most of those were relaxed by a learned potential and then loosely by DFT, which in a few left the potential's cell as it was.", "The states at the Fermi level are averaged over about 0.1 eV.", "A label such as La1 counts that element's sites, in the structure's order.", "The formation energy is relative to double hcp La and N₂ molecules.", "Our list of phases has no other structure of this formula, so none was compared."], "caution": "Some of these results are doubtful; see the notes after them.", "structure": {"cell": {"a": 5.221}, "sites": [["La", "1a", 0, 0, 0], ["La", "3c", 0, 0.5, 0.5], ["N", "1b", 0.5, 0.5, 0.5]], "relaxed_in": "r²SCAN+rVV10", "before_relaxation": {"source": "a calculated one from the Alexandria database", "space_group": "Pm-3m", "cell": {"a": 5.24}, "sites": [["La", "1a", 0, 0, 0], ["La", "3c", 0, 0.5, 0.5], ["N", "1b", 0.5, 0.5, 0.5]]}}, "values": {"formation_energy_eV_per_atom": -0.569, "energy_above_hull_meV_per_atom": 79, "cohesive_energy_eV_per_atom": 4.91, "band_gap_eV": 0.0, "states_at_fermi_level_per_eV_per_atom": 0.83, "unenhanced_sommerfeld_coefficient_mJ_per_K2_per_mol_of_atoms": 1.97, "density_g_per_cm3": 6.65, "volume_Å3_per_atom": 28.46, "magnetic_order": "antiferromagnetic", "kind_of_order_is_decided_in_this_method": false, "net_moment_μB_per_formula_unit": 0.0, "dimensions_of_bonding": 3, "is_polar": false, "nearest_neighbours_Å": {"La–N": 2.61, "La–La": 3.69}, "neighbours": {"La1": "12 La at 3.69 Å [cuboctahedron]", "La2": "2 N at 2.61 Å (180° apart) and 12 La at 3.69 Å", "N": "6 La at 2.61 Å [NLa₆ octahedron]"}, "lowest_mixture_of_other_formulas": [{"formula": "La", "share_of_atoms": 0.533}, {"formula": "La4N3", "space_group": "R-3m", "share_of_atoms": 0.467, "formation_energy_eV_per_atom": -1.388, "structure_is_from": "OQMD"}], "energy_above_that_mixture_meV_per_atom": 79}, "notes_on_the_results": {"notes": ["The magnetic order is undecided, since the lowest states are too close to rank with confidence. DFT often gives a metal weak moments that the real one lacks, so this one's may not be real.", "In its magnetic order, a distortion shifts atoms by up to 0.02 Å, which is averaged out in the structure that is given."], "on_the_method": {"known_error": "On compounds with a large volume per atom in our tests, it missed measured formation enthalpies by 0.06 eV per atom and volumes by 1.7% on average. Its competing phases and elements may have used any of our builds. Put on one zero, their energies agreed within 0.13 meV per atom in nine of ten, but about one magnetic run in fifty ended in another state."}}, "run_times": {"relaxation_and_ground_state": ["The learned potential PET-MAD, first guess at the structure, which DFT may not use (5 atoms): 12 s on 4 vCPUs (AMD EPYC).", "r²SCAN+rVV10 single point, 11 runs: from 5 s (5 atoms, 256 k-points, light settings) to 50 s (5 atoms, 1,024 k-points, spin-polarised) on 4 vCPUs, summing to 3.3 min.", "r²SCAN+rVV10 single point, 2 runs (20 atoms, 64 k-points, spin-polarised, light settings): 10 to 19 s each on 16 vCPUs (AMD EPYC).", "r²SCAN+rVV10 relaxation (5 atoms, 256 k-points, spin-polarised, 4 steps): 20 s on 4 vCPUs (AMD EPYC).", "r²SCAN+rVV10 relaxation, 3 runs (20 atoms, spin-polarised): from 42 s (64 k-points, 4 steps) to 81 s (256 k-points, 5 steps) on 16 vCPUs (AMD EPYC), summing to 3.1 min.", "r²SCAN+rVV10 single point with band energies (20 atoms, 256 k-points, bands at 62 k-points, spin-polarised): 87 s on 16 vCPUs (AMD EPYC).", "Together these used 97 vCPU-minutes."]}}